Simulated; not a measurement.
{"formula": "Ti2CS", "space_group": "P6_3/mmc", "property": "surface energy and work function", "of": {"face": "(0 0 0 1)", "termination": "half a plane of S, with Ti at 1.70 Å beneath it as cut"}, "method": {"name": "r²SCAN on a slab", "program": "dft", "known_error": "In our r²SCAN tests, work functions were 0.2 eV too low on average and up to 0.7 (37 faces of 16 crystals), and five elements' mean surface energies within 21% of measurement; compounds' are untested."}, "notes": ["The surface stress is rough: in our test on one face of a metal, it went from 0.8 to 1.9 N/m with the mesh and the thickness.", "The cut leaves half of one plane on each side, and a face that ends in a whole plane can have very different values.", "The cut breaks 33.8 Ti–S (2.51 Å) and 11.3 Ti–Ti (3.39 Å) bonds per nm², for the two new faces together.", "The slab is bare and stoichiometric. A learned potential (PET-OMat) chose its cut and starting positions, from which r²SCAN relaxed it. A reconstruction may have been missed, and no other thickness was tried."], "values": {"surface_energy_J_per_m2": 1.72, "work_function_eV": 5.2, "tensile_surface_stress_averaged_over_directions_N_per_m": 1.8, "outer_atoms_move_out_from_slab_middle_A": {"S": -0.05}}, "structure": {"cell": {"a": 3.203, "c": 11.222}, "sites": [["Ti", "4f", "1/3", "2/3", 0.599], ["C", "2a", 0, 0, 0], ["S", "2c", "1/3", "2/3", 0.25]], "relaxed_in": "r²SCAN", "starting_structure": "a measured one from the Crystallography Open Database", "slab": {"atoms": 16, "thickness_A": 11.2, "surface_cell": {"a": 3.2, "b": 5.55, "gamma": 90.0}}}, "ground_state": {"method": "r²SCAN", "program": "dft", "energy_above_hull_meV_per_atom": 0, "magnetic_order": "none"}, "run_times": {"this_property": ["The learned potential PET-OMat, first guess at the structure, which DFT may not use (8 atoms): 12 s on 4 vCPUs (AMD EPYC).", "The learned potential PET-OMat, screening and relaxations of candidate slabs, 3 runs (at most 112 atoms): from 46 s (1 face) to 3.7 min (13 faces) on 16 vCPUs, summing to 5.3 min.", "r²SCAN relaxation in a fixed cell (32 atoms, 48 k-points, cell with vacuum, 5 steps): 20 s on 16 vCPUs (AMD EPYC).", "r²SCAN relaxation in a fixed cell (16 atoms, 84 k-points, cell with vacuum, 5 steps): 89 s on 4 vCPUs (Intel Xeon Platinum 8124M).", "r²SCAN relaxation in a fixed cell (32 atoms, 48 k-points, cell with vacuum, 6 steps): 7 s on one H100 GPU.", "r²SCAN single point (32 atoms, 85 k-points, cell with vacuum): 16 s on 16 vCPUs (AMD EPYC).", "r²SCAN single point, 5 runs: from 52 s (8 atoms, 2,040 k-points) to 10 min (32 atoms, 85 k-points, cell with vacuum) on 4 vCPUs (Intel Xeon), summing to 16 min.", "Together these used 2.8 vCPU-hours and 7 s of an H100.", "These runs were for 3 cuts of its faces together."]}}